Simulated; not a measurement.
{"formula": "Fe3Al4", "space_group": "I4/mmm", "property": "relaxed structure and formation energy", "method": {"name": "r²SCAN", "program": "dft", "known_error": "On magnetic metals in our tests, it missed measured formation enthalpies by 0.08 eV per atom and volumes by 2% on average. Its competing phases and elements may have used one too. Put on one zero, their energies agreed within 0.13 meV per atom in nine of ten, but about one magnetic run in fifty ended in another state."}, "notes": ["A learned potential took the relaxation's first steps, and DFT finished it. No distortion of lower symmetry was looked for, except any that an order of spins or orbitals brings, so the crystal may be unstable against one.", "The hull is built from a list of measured and predicted phases of these elements, in the same method. Most of those were relaxed by a learned potential and then loosely by DFT, which in a few left the potential's cell as it was.", "In our tests the cohesive energies of 22 transition metals missed by 0.4 eV per atom on average, and a compound carries its elements' errors in proportion.", "The states at the Fermi level are averaged over about 0.1 eV.", "A label such as Fe1 counts that element's sites, in the structure's order.", "The formation energy is relative to ferromagnetic bcc Fe and fcc Al.", "r²SCAN puts the magnetic metals Cr, Fe and Co too low in energy beside many of their compounds, so one that has been made can seem unstable, most of all where that element is among its competing phases. In our tests, the formation energies of CoSb, Co₂P, Zr₂Co, HfCo₂, FeGe, FeSi and Cr₃Si lay about 0.1 to 0.2 eV per atom above measured ones, but those of Pt's alloys with Cr or Fe (CrPt₃, FePt, FePt₃ and Fe₃Pt) lay about as far below.", "r²SCAN can give a metal moments that are too large, or that the real one lacks, and can choose the wrong order."], "caution": "Some of these results are doubtful; see the notes after them.", "values": {"formation_energy_eV_per_atom": -0.195, "energy_above_hull_meV_per_atom": 55, "cohesive_energy_eV_per_atom": 4.25, "band_gap_eV": 0.0, "states_at_fermi_level_per_eV_per_atom": 0.38, "unenhanced_sommerfeld_coefficient_mJ_per_K2_per_mol_of_atoms": 0.89, "density_g_per_cm3": 5.14, "volume_Å3_per_atom": 12.72, "magnetic_order": "ferromagnetic", "kind_of_order_is_decided_in_this_method": false, "net_moment_μB_per_formula_unit": 4.18, "dimensions_of_bonding": 3, "is_polar": false, "nearest_neighbours_Å": {"Fe–Fe": 2.48, "Fe–Al": 2.49}, "neighbours": {"Fe1": "10 Al (8 at 2.49 and 2 at 2.96 Å)", "Fe2": "4 Fe at 2.48 Å and 6 Al (4 at 2.51, 1 at 2.61 and 1 at 2.99 Å)", "Al1": "6 Fe (4 at 2.51, 1 at 2.61 and 1 at 2.96 Å) and 8 Al (4 at 2.70 and 4 at 3.01 Å)", "Al2": "5 Fe (4 at 2.49 and 1 at 2.99 Å) and 9 Al (1 at 2.58, 4 at 2.70 and 4 at 3.01 Å)"}, "lowest_mixture_of_other_formulas": [{"formula": "FeAl2", "space_group": "I4/mmm", "share_of_atoms": 0.714, "formation_energy_eV_per_atom": -0.251, "structure_is_by_analogy": true}, {"formula": "Fe2Al", "space_group": "P-3m1", "share_of_atoms": 0.286, "formation_energy_eV_per_atom": -0.227, "structure_is_from": "Alexandria"}], "energy_above_that_mixture_meV_per_atom": 49}, "structure": {"cell": {"a": 3.006, "c": 19.705}, "sites": [["Fe", "2a", 0, 0, 0], ["Fe", "4e", 0, 0, 0.2826], ["Al", "4e", 0, 0, 0.1501], ["Al", "4e", 0, 0, 0.4345]], "relaxed_in": "r²SCAN", "before_relaxation": {"source": "a calculated one from the Alexandria database", "space_group": "I4/mmm", "cell": {"a": 3.014, "c": 19.674}, "sites": [["Fe", "2a", 0, 0, 0], ["Fe", "4e", 0, 0, 0.2843], ["Al", "4e", 0, 0, 0.1511], ["Al", "4e", 0, 0, 0.4339]]}}, "notes_on_the_results": {"notes": ["The crystal lies 55 meV per atom above another structure of this formula, one built by analogy with a form of Fe₃Ga₄, in space group C2/m. That structure has a formation energy of −0.251 eV per atom and 13.5 Å³ per atom, and is listed with 21 atoms in its primitive cell. On its own mesh of k-points, that structure's gap is zero in r²SCAN.", "The magnetic order is undecided, since the lowest states are too close to rank with confidence."]}, "run_times": {"relaxation_and_ground_state": ["The learned potential PET-OMat, first guess at the structure, which DFT may not use (7 atoms): 11 s on 4 vCPUs (AMD EPYC).", "r²SCAN single point, 22 runs: from 5 s (7 atoms, 484 k-points, light settings) to 41 s (14 atoms, 324 k-points, spin-polarised, light settings) on 4 vCPUs, summing to 5.2 min.", "r²SCAN single point, 2 runs (14 atoms, 256 k-points, spin-polarised, light settings): 5 s each on 16 vCPUs (AMD EPYC).", "r²SCAN single point (14 atoms, 560 k-points, spin-polarised): 3 s on one H100 GPU.", "r²SCAN relaxation, 3 runs (7 atoms): from 17 s (484 k-points, spin-polarised, 7 steps) to 46 s (400 k-points, spin-polarised, 12 steps) on 4 vCPUs (Intel Xeon), summing to 83 s.", "r²SCAN relaxation, 2 runs (spin-polarised): 5 s (7 atoms, 400 k-points, 7 steps) and 9 s (14 atoms, 225 k-points, 6 steps) on 16 vCPUs (AMD EPYC).", "r²SCAN single point (14 atoms, 242 k-points, spin-polarised, light settings): 30 s on 4 vCPUs (Intel Xeon 6975P-C).", "r²SCAN single point with band energies (7 atoms, 1,024 k-points, bands at 218 k-points, spin-polarised): 35 s on 4 vCPUs (Intel Xeon Platinum 8488C).", "Together these used 38 vCPU-minutes and 3 s of an H100."]}}